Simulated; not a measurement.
{"formula": "ZnTe", "space_group": "P4_2/mnm", "property": "Bader charges", "method": {"name": "r²SCAN+rVV10, with Bader's analysis of the density", "program": "our DFT code", "known_error": "In our tests on over 100 crystals, our DFT code's and VASP's mean charges of an element differed by 0.01 e in the median, and by about 0.3 e at most, in perchlorates, where our DFT code's match a calculation with all the electrons."}, "notes": ["A Bader charge is not an oxidation state: in a salt it's usually smaller, and in an alloy it also counts how the atoms share the space.", "Our own script averages the atoms' charges, and gives any maximum of the density on a bond between two like atoms of a non-metal or metalloid to those atoms.", "The values leave out spin–orbit coupling.", "The remaining notes are on the crystal's structure and ground state.", "The gap in r²SCAN+rVV10 is typically 20 to 30% too narrow, by our tests.", "With spin–orbit coupling a gap in r²SCAN+rVV10 is usually too narrow, so it needn't be nearer the real one than the gap without."], "values": {"mean_charges_e": {"Zn": 0.61, "Te": -0.61}, "mean_basin_volumes_Å3": {"Zn": 17.2, "Te": 42.0}}, "structure": {"cell": {"a": 7.39, "c": 4.333}, "sites": [["Zn", "4f", 0.1718, 0.1718, 0], ["Te", "4g", 0.1888, 0.8112, 0]], "relaxed_in": "r²SCAN+rVV10", "starting_structure": "a calculated one from the Alexandria database"}, "ground_state": {"method": "r²SCAN+rVV10", "program": "our DFT code", "energy_above_hull_meV_per_atom": 67, "magnetic_order": "none"}, "notes_on_the_results": {"notes": ["The remaining notes are on the crystal's structure and ground state.", "The crystal lies 67 meV per atom above another structure of this formula, a measured one (COD 1540181) in space group F-43m."]}, "run_times": {"this_property": ["Our DFT code, r²SCAN+rVV10 single point with Bader charges (8 atoms, 160 k-points): 17 s on 4 vCPUs (AMD EPYC)."]}}